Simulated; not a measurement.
{"formula": "CsNiTiOF5", "space_group": "Imma", "property": "band gap", "method": {"name": "HSE06, without phonons or spin–orbit coupling", "program": "dft", "known_error": "In our tests on 44 magnetic insulators of 3d metals, HSE06 missed the measured gap, mostly an edge of absorption, by 0.7 eV on average, and was usually too wide."}, "notes": ["Whether the gap is direct is judged in the zone of the magnetic cell, which is twice as large as the crystal's primitive cell and folds its bands.", "Excitations within a partly filled d shell can absorb light far below this gap.", "The remaining notes are on the crystal's structure and ground state.", "r²SCAN+U can choose the wrong magnetic order, or give one to a crystal that really has none."], "structure": {"cell": {"a": 7.202, "b": 7.32, "c": 10.418}, "sites": [["Cs", "4e", 0, 0.25, 0.6195], ["Ni", "4a", 0, 0, 0], ["Ti", "4c", 0.25, 0.25, 0.25], ["O", "4e", 0, 0.25, 0.2938], ["F", "4e", 0, 0.25, 0.9274], ["F", "16j", 0.2063, 0.0618, 0.1231]], "relaxed_in": "r²SCAN+U (U = 2.4 eV on Ni and 1.4 eV on Ti)", "starting_structure": "a calculated one from the Materials Project"}, "values": {"band_gap_eV": 4.55, "gap_type": "indirect", "least_direct_gap_eV": 4.58, "sizes_of_the_largest_moments_within_atomic_spheres_μB": {"Ni": 1.76}}, "ground_state": {"method": "r²SCAN+U", "program": "dft", "energy_above_hull_meV_per_atom": 22, "band_gap_eV": 3.6, "magnetic_order": "antiferromagnetic"}, "run_times": {"this_property": ["HSE06 single point with band energies (36 atoms, 18 k-points, bands at 6 k-points, spin-polarised): 2.1 min on 32 vCPUs (Intel Xeon)."]}}